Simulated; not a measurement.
{"formula": "HgCr2S4", "space_group": "Fd-3m", "property": "the optical frequencies, with the atoms that move in each", "method": {"name": "lattice dynamics at Γ, starting from the crystal as relaxed in vdW-DF2", "program": "VASP 6.6.1", "run_in": "vdW-DF2", "as_run": ["VASP calculated the vibrations at Γ from displacements in vdW-DF2, for the relaxed crystal, in its magnetic order."], "in_general": "The harmonic frequencies at the zone centre of the primitive cell are calculated in the ground state's own method and magnetic order, for a metal or an insulator. They leave out the longitudinal shift, anharmonicity and the rest of the zone, so they can't show that a crystal is stable. Against 15 or more crystals' measurements, r²SCAN's and HSE06's highest frequency was typically 2 or 3% off, more if soft. Our DFT code gives the force constants, or VASP the forces on displaced atoms, from which our own scripts take them. The scripts impose the crystal's symmetry and the acoustic sum rule, and find the modes.", "caveats": ["The ground state's runs didn't search the filling of the open d or f shell, so a state of lower energy, perhaps with a gap, may have been missed."]}, "notes": ["VASP calculated the vibrations at Γ from displacements in vdW-DF2, for the relaxed crystal, in its magnetic order."], "values": {"lowest_optical_vibration_at_Γ_in_cm⁻¹": 58, "highest_vibration_at_Γ_without_the_longitudinal_shift_in_cm⁻¹": 344}, "structure": {"origin_choice": 2, "cell": {"a": 10.621}, "sites": [["Hg", "8a", 0.125, 0.125, 0.125], ["Cr", "16d", 0.5, 0.5, 0.5], ["S", "32e", 0.2671, 0.2671, 0.2671]], "relaxed_in": "vdW-DF2", "starting_structure": "a calculated one from the Materials Project"}, "notes_on_the_results": {"notes": ["Optical vibrations at Γ in cm⁻¹, each with the element that has the largest share of its kinetic energy: 58 (×3, 97% Hg), 64 (×3, 48% Hg), 122 (×3, 58% Cr), 186 (×2, 91% Cr), 203 (×3, 100% S), 213 (×3, 67% Cr), 224 (×2, 100% S), 237 (×3, 99% S), 250 (×3, 58% S), 257 (×2, 91% S), 273 (×3, 51% S), 275 (93% Cr), 297 (×3, 98% S), 315 (×3, 66% S), 335 (93% S), 344 (100% S).", "Each element's frequency in cm⁻¹, if one of its atoms moved in every primitive cell, all in step, with the other atoms held, as a root mean square over sites and directions: Hg 71, Cr 216 and S 249. The root mean square of all the frequencies at Γ, with the three acoustic ones as zero, is 222 cm⁻¹."]}, "run_times": {"this_calculation": ["VASP, vdW-DF2 forces in one displaced cell for Γ phonons, 4 runs (14 atoms, 7×7×7 k-mesh, spin-polarised): 19 to 32 min each on 16 vCPUs, summing to 1.7 h."]}}